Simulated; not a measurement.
{"material": "amorphous P₀.₇Ga₀.₃O₁.₈₉N₀.₂₁ on 4H-SiC", "family": "amorphous insulators on GaN and silicon carbide", "design": {"channel": "4H-SiC", "host": "P", "guest": "Ga", "share": 0.3, "nitrogen": 0.1}, "what": "one periodic stack of amorphous P₀.₇Ga₀.₃O₁.₈₉N₀.₂₁ and 4H-SiC(0001), with two interfaces", "formula": "Ga10C120H24N8O75P24Si120", "method": "Quenched from the melt with the learned potential PET-MAD, and partly relaxed in r²SCAN with the channel's inner planes held. The barriers use this stack's line-up, HSE06 edges for the channel, and dielectric-dependent PBE0 edges for the vibrating glass. The channel is two mirrored halves, whose backs are capped with hydrogen and face each other across a gap.", "check_against_measurements": {"summary": "Barriers for holes were compared with 18 photoemission values from three groups, mostly of simple oxides on GaN. A change of insulator within one group's values was 0.63 eV off, against 1.03 eV for predicting no change, but among the metal oxides alone it was hardly better than predicting no change. Barriers for electrons failed the same check (1.6 eV off, no better than no change), and oxynitrides, the interface's own dipole and the other properties are unchecked.", "properties": {"barrier for holes": {"bar": "missed, with an error in a change of 0.63 eV, where 0.5 was allowed and predicting no change gives 1.03", "least_change_taken_as_resolved": "0.65 eV"}}, "failed": {"barrier for electrons": "an error in a change of 1.63 eV, against a bar of 0.50 and 1.60 for predicting no change"}}, "known_limit": "Against 12 measured cases on GaN and SiC, ten of this method's conduction edges were within about 0.8 eV, as often high as low. MgO's was about 3 eV too low, and that of an oxide of Al and Ti 1.5 eV too high. So a change in the barrier for electrons between insulators was no better than predicting none.", "caveats": ["By our own rule, a cell is partly crystallised if its cations' strongest Bragg peak is over half a perfect crystal's. Glassy ones have 0.15 to 0.4 of it, and some lie between.", "The hybrid's gaps of these glasses can miss those of real films by about 2 eV either way. Silica's is 9.9 eV against a measured 8.9 (Afanas'ev and Stesmans, 2000), and MgO's barriers on GaN are 2.3 eV for holes and 0.1 for electrons, against a measured 1.2 and 2.8 (Supardan and colleagues, 2019)."], "quench_ps": 14.1, "partly_crystallised": false, "strongest_bragg_peak_of_the_cations": 0.245, "barriers_ev": {"electrons": 3.36, "holes": 1.424}, "r2scan_gap_at_one_k_point_ev": 1.858, "largest_force_left_ev_angstrom": 0.093, "structure_from_learned_potential": {"lattice_angstrom": [[9.228, 5.328, 0.0], [-9.228, 5.328, 0.0], [0.0, 0.0, 46.874]], "sites_fractional": [["Si", 0.9969, 0.5025, 0.5842], ["Si", 0.1685, 0.8405, 0.5862], ["Si", 0.996, 0.9956, 0.5843], ["Si", 0.1663, 0.3325, 0.5835], ["Si", 0.333, 0.6696, 0.5848], ["Si", 0.3309, 0.1692, 0.5834], ["Si", 0.4947, 0.4969, 0.5844], ["Si", 0.6639, 0.8362, 0.5835], ["Si", 0.4981, 0.0053, 0.5859], ["Si", 0.6701, 0.3374, 0.5838], ["Si", 0.8344, 0.6674, 0.5822], ["Si", 0.8334, 0.1645, 0.5858], ["C", 0.1657, 0.6694, 0.5727], ["C", 0.3328, 0.004, 0.5713], ["C", 0.1632, 0.1653, 0.5707], ["C", 0.3324, 0.5019, 0.5711], ["C", 0.4977, 0.8367, 0.5715], ["C", 0.5009, 0.3346, 0.5713], ["C", 0.6634, 0.6658, 0.5724], ["C", 0.8315, 0.9985, 0.5707], ["C", 0.6674, 0.169, 0.5722], ["C", 0.8331, 0.5009, 0.5695], ["C", 0.0003, 0.8325, 0.5707], ["C", 0.0003, 0.336, 0.5724], ["Si", 0.1664, 0.6673, 0.5314], ["Si", 0.3331, 0.0007, 0.531], ["Si", 0.1657, 0.1659, 0.5306], ["Si", 0.3332, 0.5006, 0.5307], ["Si", 0.4995, 0.8343, 0.531], ["Si", 0.5003, 0.3333, 0.5307], ["Si", 0.6658, 0.6664, 0.5309], ["Si", 0.8329, 0.9998, 0.5308], ["Si", 0.6666, 0.1669, 0.5314], ["Si", 0.8335, 0.4999, 0.5299], ["Si", 0.0006, 0.8333, 0.5306], ["Si", 1.0, 0.3338, 0.5312], ["C", 0.1667, 0.5, 0.5176], ["C", 0.3333, 0.8333, 0.5176], ["C", 0.1667, 1.0, 0.5176], ["C", 0.3333, 0.3333, 0.5176], ["C", 0.5, 0.6667, 0.5176], ["C", 0.5, 0.1667, 0.5176], ["C", 0.6667, 0.5, 0.5176], ["C", 0.8333, 0.8333, 0.5176], ["C", 0.6667, 1.0, 0.5176], ["C", 0.8333, 0.3333, 0.5176], ["C", 0.0, 0.6667, 0.5176], ["C", 0.0, 0.1667, 0.5176], ["Si", 0.1667, 0.5, 0.4772], ["Si", 0.3333, 0.8333, 0.4772], ["Si", 0.1667, 1.0, 0.4772], ["Si", 0.3333, 0.3333, 0.4772], ["Si", 0.5, 0.6667, 0.4772], ["Si", 0.5, 0.1667, 0.4772], ["Si", 0.6667, 0.5, 0.4772], ["Si", 0.8333, 0.8333, 0.4772], ["Si", 0.6667, 1.0, 0.4772], ["Si", 0.8333, 0.3333, 0.4772], ["Si", 0.0, 0.6667, 0.4772], ["Si", 0.0, 0.1667, 0.4772], ["C", 0.1667, 0.6667, 0.4637], ["C", 0.3333, 0.0, 0.4637], ["C", 0.1667, 0.1667, 0.4637], ["C", 0.3333, 0.5, 0.4637], ["C", 0.5, 0.8333, 0.4637], ["C", 0.5, 0.3333, 0.4637], ["C", 0.6667, 0.6667, 0.4637], ["C", 0.8333, 0.0, 0.4637], ["C", 0.6667, 0.1667, 0.4637], ["C", 0.8333, 0.5, 0.4637], ["C", 0.0, 0.8333, 0.4637], ["C", 0.0, 0.3333, 0.4637], ["Si", 0.1667, 0.6667, 0.4235], ["Si", 0.3333, 0.0, 0.4235], ["Si", 0.1667, 0.1667, 0.4235], ["Si", 0.3333, 0.5, 0.4235], ["Si", 0.5, 0.8333, 0.4235], ["Si", 0.5, 0.3333, 0.4235], ["Si", 0.6667, 0.6667, 0.4235], ["Si", 0.8333, 0.0, 0.4235], ["Si", 0.6667, 0.1667, 0.4235], ["Si", 0.8333, 0.5, 0.4235], ["Si", 0.0, 0.8333, 0.4235], ["Si", 0.0, 0.3333, 0.4235], ["C", 1.0, 0.5, 0.4102], ["C", 0.1667, 0.8333, 0.4102], ["C", 0.0, 0.0, 0.4102], ["C", 0.1667, 0.3333, 0.4102], ["C", 0.3333, 0.6667, 0.4102], ["C", 0.3333, 0.1667, 0.4102], ["C", 0.5, 0.5, 0.4102], ["C", 0.6667, 0.8333, 0.4102], ["C", 0.5, 1.0, 0.4102], ["C", 0.6667, 0.3333, 0.4102], ["C", 0.8333, 0.6667, 0.4102], ["C", 0.8333, 0.1667, 0.4102], ["Si", 1.0, 0.5, 0.3698], ["Si", 0.1667, 0.8333, 0.3698], ["Si", 0.0, 0.0, 0.3698], ["Si", 0.1667, 0.3333, 0.3698], ["Si", 0.3333, 0.6667, 0.3698], ["Si", 0.3333, 0.1667, 0.3698], ["Si", 0.5, 0.5, 0.3698], ["Si", 0.6667, 0.8333, 0.3698], ["Si", 0.5, 1.0, 0.3698], ["Si", 0.6667, 0.3333, 0.3698], ["Si", 0.8333, 0.6667, 0.3698], ["Si", 0.8333, 0.1667, 0.3698], ["C", 0.1667, 0.6667, 0.3563], ["C", 0.3333, 0.0, 0.3563], ["C", 0.1667, 0.1667, 0.3563], ["C", 0.3333, 0.5, 0.3563], ["C", 0.5, 0.8333, 0.3563], ["C", 0.5, 0.3333, 0.3563], ["C", 0.6667, 0.6667, 0.3563], ["C", 0.8333, 0.0, 0.3563], ["C", 0.6667, 0.1667, 0.3563], ["C", 0.8333, 0.5, 0.3563], ["C", 0.0, 0.8333, 0.3563], ["C", 0.0, 0.3333, 0.3563], ["H", 0.1667, 0.6667, 0.3335], ["H", 0.3333, 0.0, 0.3335], ["H", 0.1667, 0.1667, 0.3335], ["H", 0.3333, 0.5, 0.3335], ["H", 0.5, 0.8333, 0.3335], ["H", 0.5, 0.3333, 0.3335], ["H", 0.6667, 0.6667, 0.3335], ["H", 0.8333, 0.0, 0.3335], ["H", 0.6667, 0.1667, 0.3335], ["H", 0.8333, 0.5, 0.3335], ["H", 0.0, 0.8333, 0.3335], ["H", 0.0, 0.3333, 0.3335], ["Si", 0.0054, 0.5123, 0.9965], ["Si", 0.1672, 0.8369, 0.9992], ["Si", 0.9954, 0.998, 0.9988], ["Si", 0.1664, 0.3337, 0.0005], ["Si", 0.334, 0.6694, 0.0028], ["Si", 0.3323, 0.172, 0.0003], ["Si", 0.4946, 0.4972, 0.0011], ["Si", 0.6635, 0.8357, 0.003], ["Si", 0.499, 0.9989, 0.0012], ["Si", 0.669, 0.3349, 0.0005], ["Si", 0.8297, 0.6657, 0.0003], ["Si", 0.8326, 0.1646, 0.9979], ["C", 0.1684, 0.6712, 0.0134], ["C", 0.334, 0.0046, 0.0123], ["C", 0.1629, 0.1652, 0.0134], ["C", 0.3312, 0.5007, 0.0143], ["C", 0.4986, 0.8349, 0.0158], ["C", 0.5011, 0.3347, 0.0138], ["C", 0.6626, 0.6661, 0.0129], ["C", 0.8325, 0.0005, 0.0137], ["C", 0.667, 0.1661, 0.0126], ["C", 0.8354, 0.5021, 0.0128], ["C", 0.9981, 0.8332, 0.0127], ["C", 0.999, 0.3375, 0.0105], ["Si", 0.1662, 0.6671, 0.0537], ["Si", 0.3334, 0.0009, 0.0535], ["Si", 0.1655, 0.1659, 0.0537], ["Si", 0.3327, 0.4998, 0.0544], ["Si", 0.4997, 0.8339, 0.0551], ["Si", 0.5003, 0.3334, 0.054], ["Si", 0.666, 0.6663, 0.0539], ["Si", 0.8337, 0.0006, 0.0539], ["Si", 0.667, 0.1665, 0.0535], ["Si", 0.8344, 0.5005, 0.0534], ["Si", 0.9997, 0.8333, 0.0533], ["Si", 0.9996, 0.3344, 0.0525], ["C", 0.1667, 0.5, 0.067], ["C", 0.3333, 0.8333, 0.067], ["C", 0.1667, 1.0, 0.067], ["C", 0.3333, 0.3333, 0.067], ["C", 0.5, 0.6667, 0.067], ["C", 0.5, 0.1667, 0.067], ["C", 0.6667, 0.5, 0.067], ["C", 0.8333, 0.8333, 0.067], ["C", 0.6667, 1.0, 0.067], ["C", 0.8333, 0.3333, 0.067], ["C", 0.0, 0.6667, 0.067], ["C", 0.0, 0.1667, 0.067], ["Si", 0.1667, 0.5, 0.1074], ["Si", 0.3333, 0.8333, 0.1074], ["Si", 0.1667, 1.0, 0.1074], ["Si", 0.3333, 0.3333, 0.1074], ["Si", 0.5, 0.6667, 0.1074], ["Si", 0.5, 0.1667, 0.1074], ["Si", 0.6667, 0.5, 0.1074], ["Si", 0.8333, 0.8333, 0.1074], ["Si", 0.6667, 1.0, 0.1074], ["Si", 0.8333, 0.3333, 0.1074], ["Si", 0.0, 0.6667, 0.1074], ["Si", 0.0, 0.1667, 0.1074], ["C", 0.1667, 0.6667, 0.1209], ["C", 0.3333, 0.0, 0.1209], ["C", 0.1667, 0.1667, 0.1209], ["C", 0.3333, 0.5, 0.1209], ["C", 0.5, 0.8333, 0.1209], ["C", 0.5, 0.3333, 0.1209], ["C", 0.6667, 0.6667, 0.1209], ["C", 0.8333, 0.0, 0.1209], ["C", 0.6667, 0.1667, 0.1209], ["C", 0.8333, 0.5, 0.1209], ["C", 0.0, 0.8333, 0.1209], ["C", 0.0, 0.3333, 0.1209], ["Si", 0.1667, 0.6667, 0.1612], ["Si", 0.3333, 0.0, 0.1612], ["Si", 0.1667, 0.1667, 0.1612], ["Si", 0.3333, 0.5, 0.1612], ["Si", 0.5, 0.8333, 0.1612], ["Si", 0.5, 0.3333, 0.1612], ["Si", 0.6667, 0.6667, 0.1612], ["Si", 0.8333, 0.0, 0.1612], ["Si", 0.6667, 0.1667, 0.1612], ["Si", 0.8333, 0.5, 0.1612], ["Si", 0.0, 0.8333, 0.1612], ["Si", 0.0, 0.3333, 0.1612], ["C", 1.0, 0.5, 0.1745], ["C", 0.1667, 0.8333, 0.1745], ["C", 0.0, 0.0, 0.1745], ["C", 0.1667, 0.3333, 0.1745], ["C", 0.3333, 0.6667, 0.1745], ["C", 0.3333, 0.1667, 0.1745], ["C", 0.5, 0.5, 0.1745], ["C", 0.6667, 0.8333, 0.1745], ["C", 0.5, 1.0, 0.1745], ["C", 0.6667, 0.3333, 0.1745], ["C", 0.8333, 0.6667, 0.1745], ["C", 0.8333, 0.1667, 0.1745], ["Si", 1.0, 0.5, 0.2149], ["Si", 0.1667, 0.8333, 0.2149], ["Si", 0.0, 0.0, 0.2149], ["Si", 0.1667, 0.3333, 0.2149], ["Si", 0.3333, 0.6667, 0.2149], ["Si", 0.3333, 0.1667, 0.2149], ["Si", 0.5, 0.5, 0.2149], ["Si", 0.6667, 0.8333, 0.2149], ["Si", 0.5, 1.0, 0.2149], ["Si", 0.6667, 0.3333, 0.2149], ["Si", 0.8333, 0.6667, 0.2149], ["Si", 0.8333, 0.1667, 0.2149], ["C", 0.1667, 0.6667, 0.2283], ["C", 0.3333, 0.0, 0.2283], ["C", 0.1667, 0.1667, 0.2283], ["C", 0.3333, 0.5, 0.2283], ["C", 0.5, 0.8333, 0.2283], ["C", 0.5, 0.3333, 0.2283], ["C", 0.6667, 0.6667, 0.2283], ["C", 0.8333, 0.0, 0.2283], ["C", 0.6667, 0.1667, 0.2283], ["C", 0.8333, 0.5, 0.2283], ["C", 0.0, 0.8333, 0.2283], ["C", 0.0, 0.3333, 0.2283], ["H", 0.1667, 0.6667, 0.2511], ["H", 0.3333, 0.0, 0.2511], ["H", 0.1667, 0.1667, 0.2511], ["H", 0.3333, 0.5, 0.2511], ["H", 0.5, 0.8333, 0.2511], ["H", 0.5, 0.3333, 0.2511], ["H", 0.6667, 0.6667, 0.2511], ["H", 0.8333, 0.0, 0.2511], ["H", 0.6667, 0.1667, 0.2511], ["H", 0.8333, 0.5, 0.2511], ["H", 0.0, 0.8333, 0.2511], ["H", 0.0, 0.3333, 0.2511], ["O", 0.0092, 0.3616, 0.7625], ["O", 0.8674, 0.2659, 0.6687], ["O", 0.3725, 0.3929, 0.8217], ["P", 0.1418, 0.9599, 0.8232], ["O", 0.9636, 0.1098, 0.8557], ["P", 0.1294, 0.42, 0.7881], ["O", 0.8365, 0.5436, 0.6632], ["O", 0.1773, 0.8439, 0.9056], ["Ga", 0.5651, 0.4576, 0.8193], ["O", 0.2491, 0.9261, 0.8075], ["O", 0.3329, 0.2023, 0.9654], ["O", 0.4947, 0.9647, 0.9656], ["P", 0.774, 0.6458, 0.9328], ["O", 0.6392, 0.8395, 0.9672], ["Ga", 0.953, 0.9283, 0.6544], ["O", 0.0237, 0.5501, 0.9626], ["Ga", 0.5079, 0.1446, 0.887], ["O", 0.3277, 0.3391, 0.9205], ["P", 0.414, 0.9593, 0.8022], ["O", 0.8575, 0.1775, 0.7282], ["P", 0.092, 0.9587, 0.7101], ["N", 0.224, 0.1375, 0.7071], ["O", 0.9153, 0.6792, 0.918], ["O", 0.3138, 0.7939, 0.6643], ["O", 0.8342, 0.6479, 0.6178], ["O", 0.3628, 0.691, 0.9671], ["O", 0.3488, 0.701, 0.7307], ["P", 0.7486, 0.4406, 0.6938], ["O", 0.8416, 0.8409, 0.8634], ["O", 0.4635, 0.4668, 0.62], ["O", 0.7713, 0.2119, 0.829], ["O", 0.1114, 0.5201, 0.8065], ["O", 0.8155, 0.6569, 0.9656], ["P", 0.3312, 0.3377, 0.9513], ["P", 0.8482, 0.2251, 0.7587], ["P", 0.701, 0.792, 0.8426], ["O", 0.5573, 0.419, 0.7575], ["O", 0.3861, 0.0693, 0.6766], ["O", 0.7137, 0.7376, 0.9249], ["Ga", 0.863, 0.0254, 0.9416], ["O", 0.9547, 0.0952, 0.6655], ["O", 0.3937, 0.4013, 0.7156], ["O", 0.6696, 0.6493, 0.8286], ["O", 0.4729, 0.1706, 0.727], ["O", 0.4982, 0.7177, 0.6622], ["P", 0.5543, 0.4885, 0.7296], ["P", 0.1762, 0.9539, 0.8857], ["O", 0.0636, 0.8972, 0.6789], ["Ga", 0.5534, 0.2456, 0.7683], ["O", 0.6157, 0.2842, 0.8596], ["P", 0.8319, 0.5133, 0.6317], ["O", 0.5301, 0.6209, 0.7404], ["N", 0.3193, 0.321, 0.6653], ["Ga", 0.8868, 0.1215, 0.8182], ["Ga", 0.9569, 0.3266, 0.7032], ["O", 0.6429, 0.3017, 0.6814], ["N", 0.2853, 0.4878, 0.7702], ["P", 0.3515, 0.0857, 0.7073], ["O", 0.176, 0.8502, 0.965], ["O", 0.3147, 0.0962, 0.8844], ["P", 0.8476, 0.1355, 0.6521], ["P", 0.329, 0.6694, 0.6535], ["O", 0.8874, 0.4584, 0.7085], ["P", 0.9196, 0.9955, 0.8786], ["O", 0.1318, 0.8909, 0.8546], ["P", 0.4963, 0.8273, 0.9543], ["N", 0.6827, 0.5314, 0.709], ["O", 0.9939, 0.9772, 0.6179], ["O", 0.8252, 0.1439, 0.9636], ["O", 0.2243, 0.931, 0.7191], ["O", 0.6486, 0.8274, 0.6187], ["O", 0.2188, 0.1283, 0.8301], ["O", 0.6871, 0.9873, 0.6613], ["O", 0.3311, 0.1954, 0.6192], ["O", 0.1945, 0.3369, 0.9656], ["Ga", 0.0723, 0.7127, 0.9388], ["O", 0.4189, 0.8256, 0.8033], ["O", 0.5837, 0.7684, 0.8641], ["O", 0.7423, 0.9167, 0.8224], ["O", 0.9691, 0.919, 0.7286], ["O", 0.9802, 0.9906, 0.9641], ["O", 0.4667, 0.4741, 0.966], ["O", 0.4902, 0.0126, 0.6201], ["O", 0.0526, 0.9945, 0.894], ["O", 0.9679, 0.5095, 0.6201], ["O", 0.674, 0.3329, 0.966], ["O", 0.8217, 0.3635, 0.9205], ["O", 0.3061, 0.2141, 0.7803], ["O", 0.5286, 0.9959, 0.8794], ["P", 0.6494, 0.8327, 0.6515], ["P", 0.3247, 0.3289, 0.6331], ["N", 0.8419, 0.155, 0.6202], ["O", 0.1371, 0.3268, 0.7045], ["O", 0.4937, 0.8126, 0.9231], ["O", 0.1788, 0.8597, 0.6204], ["N", 0.1061, 0.268, 0.8039], ["P", 0.3748, 0.604, 0.7483], ["Ga", 0.3368, 0.9529, 0.6448], ["Ga", 0.617, 0.9069, 0.8916], ["O", 0.4967, 0.0721, 0.8276], ["O", 0.7421, 0.2795, 0.7595], ["O", 0.7588, 0.7935, 0.6621], ["O", 0.543, 0.218, 0.9229], ["N", 0.625, 0.3329, 0.8067], ["N", 0.8211, 0.0083, 0.903], ["P", 0.2579, 0.2988, 0.6964], ["O", 0.2296, 0.5262, 0.6646], ["O", 0.8254, 0.1099, 0.7801], ["O", 0.0012, 0.9052, 0.8098], ["O", 0.6636, 0.4813, 0.927], ["P", 0.2528, 0.2539, 0.8061], ["P", 0.639, 0.2305, 0.8304], ["P", 0.6874, 0.3445, 0.9325], ["O", 0.1915, 0.3294, 0.6187], ["O", 0.3381, 0.6739, 0.6198], ["O", 0.6961, 0.3752, 0.6198], ["O", 0.4624, 0.0483, 0.775]]}, "structure_after_r2scan": {"lattice_angstrom": [[9.228, 5.328, 0.0], [-9.228, 5.328, 0.0], [0.0, 0.0, 46.874]], "sites_fractional": [["Si", 0.9984, 0.5019, 0.5843], ["Si", 0.1697, 0.8403, 0.5862], ["Si", 0.9965, 0.9943, 0.5845], ["Si", 0.1681, 0.3318, 0.5842], ["Si", 0.3343, 0.6688, 0.5849], ["Si", 0.3322, 0.1683, 0.5836], ["Si", 0.4963, 0.4968, 0.5844], ["Si", 0.6654, 0.8364, 0.584], ["Si", 0.4989, 0.0039, 0.5861], ["Si", 0.6711, 0.3369, 0.5843], ["Si", 0.8358, 0.6669, 0.5829], ["Si", 0.8353, 0.1648, 0.5865], ["C", 0.1671, 0.669, 0.5728], ["C", 0.3342, 0.0036, 0.5712], ["C", 0.1641, 0.1646, 0.5709], ["C", 0.3333, 0.5014, 0.5712], ["C", 0.499, 0.8357, 0.5716], ["C", 0.5023, 0.3342, 0.5714], ["C", 0.6652, 0.6662, 0.5727], ["C", 0.8324, 0.9988, 0.5709], ["C", 0.6687, 0.1686, 0.5726], ["C", 0.8339, 0.5005, 0.5697], ["C", 0.001, 0.8315, 0.5707], ["C", 0.002, 0.3356, 0.5726], ["Si", 0.1666, 0.6672, 0.5316], ["Si", 0.3333, 0.0007, 0.5311], ["Si", 0.1657, 0.1657, 0.5308], ["Si", 0.3332, 0.5004, 0.5309], ["Si", 0.4998, 0.8342, 0.5312], ["Si", 0.5007, 0.3331, 0.5309], ["Si", 0.6661, 0.6664, 0.5312], ["Si", 0.8329, 0.9998, 0.5311], ["Si", 0.6668, 0.1668, 0.5317], ["Si", 0.8336, 0.4998, 0.5302], ["Si", 0.0006, 0.8329, 0.5308], ["Si", 0.0005, 0.3337, 0.5315], ["C", 0.1667, 0.5, 0.5176], ["C", 0.3333, 0.8333, 0.5176], ["C", 0.1667, 1.0, 0.5176], ["C", 0.3333, 0.3333, 0.5176], ["C", 0.5, 0.6667, 0.5176], ["C", 0.5, 0.1667, 0.5176], ["C", 0.6667, 0.5, 0.5176], ["C", 0.8333, 0.8333, 0.5176], ["C", 0.6667, 1.0, 0.5176], ["C", 0.8333, 0.3333, 0.5176], ["C", 0.0, 0.6667, 0.5176], ["C", 0.0, 0.1667, 0.5176], ["Si", 0.1667, 0.5, 0.4772], ["Si", 0.3333, 0.8333, 0.4772], ["Si", 0.1667, 1.0, 0.4772], ["Si", 0.3333, 0.3333, 0.4772], ["Si", 0.5, 0.6667, 0.4772], ["Si", 0.5, 0.1667, 0.4772], ["Si", 0.6667, 0.5, 0.4772], ["Si", 0.8333, 0.8333, 0.4772], ["Si", 0.6667, 1.0, 0.4772], ["Si", 0.8333, 0.3333, 0.4772], ["Si", 0.0, 0.6667, 0.4772], ["Si", 0.0, 0.1667, 0.4772], ["C", 0.1667, 0.6667, 0.4637], ["C", 0.3333, 0.0, 0.4637], ["C", 0.1667, 0.1667, 0.4637], ["C", 0.3333, 0.5, 0.4637], ["C", 0.5, 0.8333, 0.4637], ["C", 0.5, 0.3333, 0.4637], ["C", 0.6667, 0.6667, 0.4637], ["C", 0.8333, 0.0, 0.4637], ["C", 0.6667, 0.1667, 0.4637], ["C", 0.8333, 0.5, 0.4637], ["C", 0.0, 0.8333, 0.4637], ["C", 0.0, 0.3333, 0.4637], ["Si", 0.1667, 0.6667, 0.4235], ["Si", 0.3333, 0.0, 0.4235], ["Si", 0.1667, 0.1667, 0.4235], ["Si", 0.3333, 0.5, 0.4235], ["Si", 0.5, 0.8333, 0.4235], ["Si", 0.5, 0.3333, 0.4235], ["Si", 0.6667, 0.6667, 0.4235], ["Si", 0.8333, 0.0, 0.4235], ["Si", 0.6667, 0.1667, 0.4235], ["Si", 0.8333, 0.5, 0.4235], ["Si", 0.0, 0.8333, 0.4235], ["Si", 0.0, 0.3333, 0.4235], ["C", 1.0, 0.5, 0.4102], ["C", 0.1667, 0.8333, 0.4102], ["C", 0.0, 0.0, 0.4102], ["C", 0.1667, 0.3333, 0.4102], ["C", 0.3333, 0.6667, 0.4102], ["C", 0.3333, 0.1667, 0.4102], ["C", 0.5, 0.5, 0.4102], ["C", 0.6667, 0.8333, 0.4102], ["C", 0.5, 1.0, 0.4102], ["C", 0.6667, 0.3333, 0.4102], ["C", 0.8333, 0.6667, 0.4102], ["C", 0.8333, 0.1667, 0.4102], ["Si", 1.0, 0.5, 0.3698], ["Si", 0.1667, 0.8333, 0.3698], ["Si", 0.0, 0.0, 0.3698], ["Si", 0.1667, 0.3333, 0.3698], ["Si", 0.3333, 0.6667, 0.3698], ["Si", 0.3333, 0.1667, 0.3698], ["Si", 0.5, 0.5, 0.3698], ["Si", 0.6667, 0.8333, 0.3698], ["Si", 0.5, 1.0, 0.3698], ["Si", 0.6667, 0.3333, 0.3698], ["Si", 0.8333, 0.6667, 0.3698], ["Si", 0.8333, 0.1667, 0.3698], ["C", 0.1667, 0.6667, 0.3563], ["C", 0.3333, 0.0, 0.3563], ["C", 0.1667, 0.1667, 0.3563], ["C", 0.3333, 0.5, 0.3563], ["C", 0.5, 0.8333, 0.3563], ["C", 0.5, 0.3333, 0.3563], ["C", 0.6667, 0.6667, 0.3563], ["C", 0.8333, 0.0, 0.3563], ["C", 0.6667, 0.1667, 0.3563], ["C", 0.8333, 0.5, 0.3563], ["C", 0.0, 0.8333, 0.3563], ["C", 0.0, 0.3333, 0.3563], ["H", 0.1667, 0.6667, 0.3335], ["H", 0.3333, 0.0, 0.3335], ["H", 0.1667, 0.1667, 0.3335], ["H", 0.3333, 0.5, 0.3335], ["H", 0.5, 0.8333, 0.3335], ["H", 0.5, 0.3333, 0.3335], ["H", 0.6667, 0.6667, 0.3335], ["H", 0.8333, 0.0, 0.3335], ["H", 0.6667, 0.1667, 0.3335], ["H", 0.8333, 0.5, 0.3335], ["H", 0.0, 0.8333, 0.3335], ["H", 0.0, 0.3333, 0.3335], ["Si", 0.0038, 0.5083, 0.9971], ["Si", 0.1648, 0.8327, 0.9983], ["Si", 0.9986, 0.9979, 0.9994], ["Si", 0.1668, 0.3318, 0.0005], ["Si", 0.3332, 0.6672, 0.0026], ["Si", 0.3325, 0.1694, 0.0003], ["Si", 0.4945, 0.4953, 0.0009], ["Si", 0.6631, 0.8329, 0.0026], ["Si", 0.4985, 0.9957, 0.0006], ["Si", 0.6689, 0.3317, 0.9997], ["Si", 0.8257, 0.663, 0.9998], ["Si", 0.8347, 0.1624, 0.9973], ["C", 0.1675, 0.6686, 0.0135], ["C", 0.3329, 0.0012, 0.0118], ["C", 0.1647, 0.1648, 0.0139], ["C", 0.3311, 0.499, 0.0142], ["C", 0.4984, 0.833, 0.0157], ["C", 0.5021, 0.3327, 0.0136], ["C", 0.6613, 0.6642, 0.0134], ["C", 0.8325, 0.9983, 0.0134], ["C", 0.6674, 0.1636, 0.012], ["C", 0.8334, 0.5001, 0.0125], ["C", 0.9963, 0.8298, 0.0123], ["C", 0.9992, 0.3349, 0.0107], ["Si", 0.1662, 0.6668, 0.0535], ["Si", 0.3331, 0.0002, 0.0531], ["Si", 0.166, 0.166, 0.0538], ["Si", 0.3326, 0.4996, 0.0542], ["Si", 0.4997, 0.8336, 0.0549], ["Si", 0.5007, 0.3332, 0.0537], ["Si", 0.6656, 0.6659, 0.0539], ["Si", 0.8335, 0.0001, 0.0536], ["Si", 0.6671, 0.1658, 0.0531], ["Si", 0.8339, 0.5002, 0.0531], ["Si", 0.9992, 0.8323, 0.0531], ["Si", 0.9996, 0.3338, 0.0525], ["C", 0.1667, 0.5, 0.067], ["C", 0.3333, 0.8333, 0.067], ["C", 0.1667, 1.0, 0.067], ["C", 0.3333, 0.3333, 0.067], ["C", 0.5, 0.6667, 0.067], ["C", 0.5, 0.1667, 0.067], ["C", 0.6667, 0.5, 0.067], ["C", 0.8333, 0.8333, 0.067], ["C", 0.6667, 1.0, 0.067], ["C", 0.8333, 0.3333, 0.067], ["C", 0.0, 0.6667, 0.067], ["C", 0.0, 0.1667, 0.067], ["Si", 0.1667, 0.5, 0.1074], ["Si", 0.3333, 0.8333, 0.1074], ["Si", 0.1667, 1.0, 0.1074], ["Si", 0.3333, 0.3333, 0.1074], ["Si", 0.5, 0.6667, 0.1074], ["Si", 0.5, 0.1667, 0.1074], ["Si", 0.6667, 0.5, 0.1074], ["Si", 0.8333, 0.8333, 0.1074], ["Si", 0.6667, 1.0, 0.1074], ["Si", 0.8333, 0.3333, 0.1074], ["Si", 0.0, 0.6667, 0.1074], ["Si", 0.0, 0.1667, 0.1074], ["C", 0.1667, 0.6667, 0.1209], ["C", 0.3333, 0.0, 0.1209], ["C", 0.1667, 0.1667, 0.1209], ["C", 0.3333, 0.5, 0.1209], ["C", 0.5, 0.8333, 0.1209], ["C", 0.5, 0.3333, 0.1209], ["C", 0.6667, 0.6667, 0.1209], ["C", 0.8333, 0.0, 0.1209], ["C", 0.6667, 0.1667, 0.1209], ["C", 0.8333, 0.5, 0.1209], ["C", 0.0, 0.8333, 0.1209], ["C", 0.0, 0.3333, 0.1209], ["Si", 0.1667, 0.6667, 0.1612], ["Si", 0.3333, 0.0, 0.1612], ["Si", 0.1667, 0.1667, 0.1612], ["Si", 0.3333, 0.5, 0.1612], ["Si", 0.5, 0.8333, 0.1612], ["Si", 0.5, 0.3333, 0.1612], ["Si", 0.6667, 0.6667, 0.1612], ["Si", 0.8333, 0.0, 0.1612], ["Si", 0.6667, 0.1667, 0.1612], ["Si", 0.8333, 0.5, 0.1612], ["Si", 0.0, 0.8333, 0.1612], ["Si", 0.0, 0.3333, 0.1612], ["C", 1.0, 0.5, 0.1745], ["C", 0.1667, 0.8333, 0.1745], ["C", 0.0, 0.0, 0.1745], ["C", 0.1667, 0.3333, 0.1745], ["C", 0.3333, 0.6667, 0.1745], ["C", 0.3333, 0.1667, 0.1745], ["C", 0.5, 0.5, 0.1745], ["C", 0.6667, 0.8333, 0.1745], ["C", 0.5, 1.0, 0.1745], ["C", 0.6667, 0.3333, 0.1745], ["C", 0.8333, 0.6667, 0.1745], ["C", 0.8333, 0.1667, 0.1745], ["Si", 1.0, 0.5, 0.2149], ["Si", 0.1667, 0.8333, 0.2149], ["Si", 0.0, 0.0, 0.2149], ["Si", 0.1667, 0.3333, 0.2149], ["Si", 0.3333, 0.6667, 0.2149], ["Si", 0.3333, 0.1667, 0.2149], ["Si", 0.5, 0.5, 0.2149], ["Si", 0.6667, 0.8333, 0.2149], ["Si", 0.5, 1.0, 0.2149], ["Si", 0.6667, 0.3333, 0.2149], ["Si", 0.8333, 0.6667, 0.2149], ["Si", 0.8333, 0.1667, 0.2149], ["C", 0.1667, 0.6667, 0.2283], ["C", 0.3333, 0.0, 0.2283], ["C", 0.1667, 0.1667, 0.2283], ["C", 0.3333, 0.5, 0.2283], ["C", 0.5, 0.8333, 0.2283], ["C", 0.5, 0.3333, 0.2283], ["C", 0.6667, 0.6667, 0.2283], ["C", 0.8333, 0.0, 0.2283], ["C", 0.6667, 0.1667, 0.2283], ["C", 0.8333, 0.5, 0.2283], ["C", 0.0, 0.8333, 0.2283], ["C", 0.0, 0.3333, 0.2283], ["H", 0.1667, 0.6667, 0.2511], ["H", 0.3333, 0.0, 0.2511], ["H", 0.1667, 0.1667, 0.2511], ["H", 0.3333, 0.5, 0.2511], ["H", 0.5, 0.8333, 0.2511], ["H", 0.5, 0.3333, 0.2511], ["H", 0.6667, 0.6667, 0.2511], ["H", 0.8333, 0.0, 0.2511], ["H", 0.6667, 0.1667, 0.2511], ["H", 0.8333, 0.5, 0.2511], ["H", 0.0, 0.8333, 0.2511], ["H", 0.0, 0.3333, 0.2511], ["O", 0.0281, 0.3428, 0.771], ["O", 0.8865, 0.2697, 0.6704], ["O", 0.397, 0.3382, 0.8233], ["P", 0.1748, 0.9013, 0.8217], ["O", 0.9981, 0.0755, 0.8555], ["P", 0.1601, 0.3808, 0.7932], ["O", 0.844, 0.5372, 0.6639], ["O", 0.176, 0.7782, 0.9048], ["Ga", 0.5929, 0.416, 0.8202], ["O", 0.2921, 0.874, 0.8085], ["O", 0.3337, 0.1987, 0.9654], ["O", 0.4953, 0.9594, 0.9652], ["P", 0.7609, 0.6338, 0.932], ["O", 0.6362, 0.8301, 0.9671], ["Ga", 0.9566, 0.9258, 0.6546], ["O", 0.0181, 0.5397, 0.9632], ["Ga", 0.5582, 0.1023, 0.8881], ["O", 0.3265, 0.3317, 0.9204], ["P", 0.4562, 0.9157, 0.7997], ["O", 0.9098, 0.1816, 0.7296], ["P", 0.1068, 0.96, 0.7089], ["N", 0.2458, 0.137, 0.7077], ["O", 0.9119, 0.6906, 0.9199], ["O", 0.306, 0.786, 0.664], ["O", 0.837, 0.6456, 0.6185], ["O", 0.3602, 0.6871, 0.9671], ["O", 0.3652, 0.6779, 0.7373], ["P", 0.7732, 0.4409, 0.6973], ["O", 0.8746, 0.807, 0.8646], ["O", 0.468, 0.4668, 0.6199], ["O", 0.8131, 0.1861, 0.8284], ["O", 0.159, 0.4725, 0.8161], ["O", 0.7884, 0.6484, 0.9653], ["P", 0.3307, 0.3328, 0.9511], ["P", 0.8777, 0.206, 0.7606], ["P", 0.7351, 0.7567, 0.8431], ["O", 0.5783, 0.3925, 0.7589], ["O", 0.4042, 0.0658, 0.6769], ["O", 0.6768, 0.7007, 0.9216], ["Ga", 0.9097, 0.0584, 0.94], ["O", 0.9665, 0.0967, 0.6649], ["O", 0.429, 0.3952, 0.7155], ["O", 0.6985, 0.609, 0.8304], ["O", 0.4847, 0.1436, 0.7285], ["O", 0.5023, 0.7252, 0.6625], ["P", 0.5806, 0.478, 0.7331], ["P", 0.2047, 0.8989, 0.8842], ["O", 0.0803, 0.9049, 0.6771], ["Ga", 0.5683, 0.2097, 0.7684], ["O", 0.6401, 0.2347, 0.8587], ["P", 0.8358, 0.5108, 0.6325], ["O", 0.5536, 0.6035, 0.746], ["N", 0.3344, 0.3225, 0.6655], ["Ga", 0.9167, 0.0842, 0.8174], ["Ga", 0.9863, 0.3304, 0.7043], ["O", 0.6634, 0.2993, 0.6867], ["N", 0.3087, 0.4521, 0.7732], ["P", 0.366, 0.0753, 0.7078], ["O", 0.1675, 0.8369, 0.9641], ["O", 0.3572, 0.0205, 0.8842], ["P", 0.8591, 0.1399, 0.6528], ["P", 0.3313, 0.6674, 0.6536], ["O", 0.9188, 0.4635, 0.7093], ["P", 0.9618, 0.9653, 0.8787], ["O", 0.1597, 0.8335, 0.8534], ["P", 0.4957, 0.821, 0.9539], ["N", 0.7163, 0.5364, 0.7133], ["O", 0.9895, 0.9709, 0.6178], ["O", 0.8373, 0.1457, 0.9627], ["O", 0.2313, 0.9213, 0.7176], ["O", 0.652, 0.832, 0.6191], ["O", 0.2417, 0.069, 0.8289], ["O", 0.6976, 0.9923, 0.6621], ["O", 0.3347, 0.194, 0.6193], ["O", 0.1933, 0.3314, 0.9654], ["Ga", 0.0669, 0.6928, 0.9382], ["O", 0.4652, 0.7834, 0.798], ["O", 0.6169, 0.7383, 0.8638], ["O", 0.7821, 0.8771, 0.8216], ["O", 0.9818, 0.9204, 0.7266], ["O", 0.9975, 0.9989, 0.965], ["O", 0.465, 0.4701, 0.9659], ["O", 0.4895, 0.0079, 0.6202], ["O", 0.1043, 0.9676, 0.8906], ["O", 0.9707, 0.5072, 0.6201], ["O", 0.6758, 0.3249, 0.9652], ["O", 0.8413, 0.3715, 0.9213], ["O", 0.3389, 0.1685, 0.7806], ["O", 0.65, 0.0067, 0.8851], ["P", 0.6551, 0.837, 0.652], ["P", 0.3315, 0.3288, 0.6334], ["N", 0.8474, 0.1607, 0.621], ["O", 0.1713, 0.337, 0.7063], ["O", 0.4946, 0.8067, 0.9227], ["O", 0.1801, 0.8607, 0.6204], ["N", 0.1334, 0.2168, 0.8034], ["P", 0.3985, 0.5857, 0.7548], ["Ga", 0.3369, 0.9493, 0.645], ["Ga", 0.6578, 0.8515, 0.8967], ["O", 0.5446, 0.0195, 0.826], ["O", 0.7635, 0.2498, 0.7594], ["O", 0.7616, 0.7932, 0.6623], ["O", 0.5648, 0.2038, 0.9205], ["N", 0.6428, 0.2851, 0.8069], ["N", 0.8729, 0.9722, 0.9053], ["P", 0.286, 0.3017, 0.6977], ["O", 0.237, 0.5226, 0.6645], ["O", 0.8482, 0.0785, 0.7794], ["O", 0.0366, 0.8367, 0.8071], ["O", 0.6655, 0.4675, 0.9256], ["P", 0.2801, 0.2026, 0.8066], ["P", 0.6715, 0.188, 0.8296], ["P", 0.6986, 0.3369, 0.9316], ["O", 0.1971, 0.3285, 0.6193], ["O", 0.3416, 0.6721, 0.6199], ["O", 0.6988, 0.3738, 0.6202], ["O", 0.4937, 0.0103, 0.7737]]}, "definitions": "The barrier for holes is the channel's valence edge less the insulator's, and that for electrons is the insulator's conduction edge less the channel's. By our own rule, the glass's valence edge passes over one filled level for every 20 anions, which in oxides usually puts it 0.2 to 0.7 eV under the highest, and with nitrogen can put it further. Its conduction edge passes over up to as many empty levels that are spread over fewer than ten atoms.", "run_times": ["r²SCAN and HSE06 on the channel's crystal (8 atoms): 8 s on 16 vCPUs (Intel Xeon).", "melt, quench and vibrations of the glass with PET-MAD, 6 runs (115 atoms): 1,122 to 2,436 s each on 4 vCPUs (AMD EPYC, Intel Xeon).", "r²SCAN relaxation of the glass in the DFT code, 6 runs (115 atoms): 440 to 986 s each on 16 vCPUs (Intel Xeon).", "levels of the glass in the DFT code, once with HSE06 and twice with dielectric-dependent PBE0, 6 runs (115 atoms): 444 to 763 s each on 16 vCPUs (Intel Xeon).", "melt and quench of the insulator on the channel with PET-MAD, 10 runs (285 atoms): 775 to 1,311 s each on 16 vCPUs (AMD EPYC, Intel Xeon).", "r²SCAN relaxation of the stack in the DFT code, 10 runs (381 atoms): 299 to 1,140 s each on 16 vCPUs (Intel Xeon)."]}